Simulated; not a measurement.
{"formula": "SrCaMg2Sn2", "space_group": "P3m1", "property": "electric field gradients and quadrupole couplings", "method": {"name": "r²SCAN", "program": "dft", "known_error": "In our tests on 74 crystals, 83 quadrupole couplings of various elements lay typically 10% from the measured ones, and within 25% four times in five, though small ones can be far off."}, "notes": ["The gradients are for atoms at rest. Vzz is the tensor's principal value of largest size. A coupling is the size of eQVzz/h, for the isotope's tabulated quadrupole moment Q (Stone, IAEA, INDC(NDS)-0833, 2021). A site's number counts its element's sites in the structure's order.", "Spin–orbit coupling is left out, which can move the gradients at and beside Sn. In our tests it moved some heavy elements' by next to nothing, and Bi's in Bi₂Se₃ by over half."], "caution": "Some of these results are doubtful; see the notes after them.", "structure": {"cell": {"a": 4.947, "c": 8.018}, "sites": [["Sr", "1a", 0, 0, 0], ["Ca", "1a", 0, 0, 0.4978], ["Mg", "1b", "1/3", "2/3", 0.3001], ["Mg", "1c", "2/3", "1/3", 0.7656], ["Sn", "1b", "1/3", "2/3", 0.7003], ["Sn", "1c", "2/3", "1/3", 0.2206]], "relaxed_in": "r²SCAN", "starting_structure": "a calculated one from the Open Quantum Materials Database"}, "values": {"sites": {"Sr": {"Vzz_1e21_V_per_m2": 0.13, "asymmetry": 0.0, "isotope": "87Sr", "quadrupole_coupling_size_MHz": 0.947, "highest_NQR_line_MHz": 0.158}, "Ca": {"Vzz_1e21_V_per_m2": -0.07, "asymmetry": 0.0, "isotope": "43Ca", "quadrupole_coupling_size_MHz": 0.072, "highest_NQR_line_MHz": 0.015}, "Mg1": {"Vzz_1e21_V_per_m2": 1.26, "asymmetry": 0.0, "Vzz_axis": "along c (towards a neighbouring Sn)", "isotope": "25Mg", "quadrupole_coupling_size_MHz": 6.04, "highest_NQR_line_MHz": 1.81}, "Mg2": {"Vzz_1e21_V_per_m2": 2.06, "asymmetry": 0.0, "Vzz_axis": "along c", "isotope": "25Mg", "quadrupole_coupling_size_MHz": 9.9, "highest_NQR_line_MHz": 2.97}, "Sn1": {"Vzz_1e21_V_per_m2": 1.89, "asymmetry": 0.0}, "Sn2": {"Vzz_1e21_V_per_m2": 5.13, "asymmetry": 0.0}}}, "ground_state": {"method": "r²SCAN", "program": "dft", "energy_above_hull_meV_per_atom": 50, "magnetic_order": "none"}, "notes_on_the_results": {"notes": ["At Sr, Ca, Sn1 and Sn2, a coarser mesh of k-points may change the gradient by up to a quarter, or by 0.04 × 10²¹ V/m² where it is small."]}, "run_times": {"this_property": ["r²SCAN single point with electric field gradients (6 atoms, 2,890 k-points): 15 s on 16 vCPUs (AMD EPYC).", "r²SCAN single point with electric field gradients (6 atoms, 1,352 k-points): 25 s on 4 vCPUs (AMD EPYC).", "Together these used 5.7 vCPU-minutes."]}}